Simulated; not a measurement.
{"formula": "La5SnGe2", "space_group": "I4/mcm", "property": "Bader charges", "method": {"name": "r²SCAN, with Bader's analysis of the density", "program": "our DFT code", "known_error": "In our tests on over 100 crystals, our DFT code's and VASP's mean charges of an element differed by 0.01 e in the median, and by about 0.3 e at most, in perchlorates, where our DFT code's match a calculation with all the electrons."}, "notes": ["Sites are numbered by element in the order of the structure's list, and are given only where an element's atoms differ by 0.05 e or more.", "A Bader charge is not an oxidation state: in a salt it's usually smaller, and in an alloy it also counts how the atoms share the space.", "Our own script averages the atoms' charges, and gives any maximum of the density on a bond between two like atoms of a non-metal or metalloid to those atoms.", "The values leave out spin–orbit coupling.", "The remaining notes are on the crystal's structure and ground state.", "r²SCAN can give a metal moments that are too large, or that the real one lacks, and can choose the wrong order."], "caution": "Some of these results are doubtful; see the notes after them.", "values": {"mean_charges_e": null}, "structure": {"cell": {"a": 8.372, "c": 14.426}, "sites": [["La", "4c", 0, 0, 0], ["La", "16l", 0.1576, 0.6576, 0.1406], ["Sn", "4a", 0, 0, 0.25], ["Ge", "8h", 0.3523, 0.8523, 0]], "relaxed_in": "r²SCAN", "starting_structure": "a calculated one from the Alexandria database"}, "ground_state": {"method": "r²SCAN", "program": "our DFT code", "energy_above_hull_meV_per_atom": 14, "magnetic_order": "ferromagnetic", "kind_of_order_is_decided_in_this_method": false}, "notes_on_the_results": {"notes": ["A run for this analysis departs from the ground state's: a moment differs by 0.27 μB. So one of the two isn't converged, or they are in different states. For that reason its figures, which follow, don't count as the crystal's values.", "Bader charges, in e, as each element's mean: La +1.14, Sn −2.07 and Ge −1.82.", "Where an element's atoms differ, their charges by site are: La1 +1.26 and La2 +1.11.", "The atoms' regions have mean volumes, in Å³, of: La 28.0, Sn 46.7 and Ge 33.1."]}, "run_times": {"this_property": ["Our DFT code, r²SCAN single point with Bader charges (16 atoms, 200 k-points, spin-polarised): 1.9 min on 16 vCPUs (AMD EPYC)."]}}